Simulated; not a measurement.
{"formula": "CaZrO3", "space_group": "Pnma", "property": "core-level shift in X-ray photoemission", "of": {"line": "O 1s", "reference": "IrO₂, in space group 136"}, "method": {"name": "r²SCAN without spin–orbit coupling, with a core electron taken out of one atom in a supercell of 80 atoms, and the valence electrons relaxed (ΔSCF). Our own script subtracts the reference crystal's result", "program": "VASP 6.6.1, with our DFT code and pydefect 0.10.1 for a charged supercell's images", "known_error": "In our tests on 16 lines of oxides with a gap, 11 shifts were 0.4 to 1.5 eV above the measured ones, by 1.1 on average, and the others, which were Ti's and those of the narrow-gap Bi₂O₂Se, were up to 0.8 below them."}, "notes": ["The hole leaves the supercell charged. The screening part includes a correction of +0.48 eV for its periodic images, with the electrons' permittivity of 4.2 to 4.3 that our DFT code gives in r²SCAN.", "Counted from the valence band's top, as the known error's measurements of such crystals are too, a shift tells as much of that top as of the atom's charge. Counted from the Fermi level, as most spectra are, the line would lie higher by up to that top's real distance from the conduction band. The top is r²SCAN's, whose error differs between kinds of state, so a small shift between two crystals with unlike tops may be the functional's.", "The sites of O are numbered as the structure lists them, and a value without a site is the mean over its atoms.", "A positive shift is a higher binding energy than the reference's. The initial-state part is from the level's depth in the ground state, and the screening part is positive where the hole is screened less well than in the reference. Satellites, vibrations and surfaces are left out.", "The level's depth is from the crystal's own cell, and the screening part from two runs of the supercell with the same settings, with the hole and without. There the hole's atom is a species of its own, and the others may have softer PAW files.", "The reference was calculated at its measured structure.", "The remaining notes are on the crystal's structure and ground state.", "The gap in r²SCAN is typically 20 to 30% too narrow, by our tests."], "caution": "The crystal's structure or ground state is in some doubt; see the notes after the results.", "values": {"binding_energy_from_the_valence_band_top_eV": 527.38, "binding_energy_shift_eV": -2.62, "initial_state_part_eV": -4.18, "screening_part_eV": 1.56, "binding_energy_from_the_valence_band_top_by_site_eV": {"O1": 527.36, "O2": 527.39}, "binding_energy_shift_by_site_eV": {"O1": -2.64, "O2": -2.61}, "initial_state_part_by_site_eV": {"O1": -4.22, "O2": -4.16}, "screening_part_by_site_eV": {"O1": 1.58, "O2": 1.55}, "counted_from": "the valence band's top", "reference_counted_from": "the Fermi level"}, "structure": {"cell": {"a": 5.771, "b": 8.013, "c": 5.579}, "sites": [["Ca", "4c", 0.0516, 0.25, 0.4862], ["Zr", "4a", 0, 0, 0], ["O", "4c", 0.4583, 0.25, 0.6078], ["O", "8d", 0.2002, 0.5573, 0.6975]], "relaxed_in": "r²SCAN", "starting_structure": "a measured one from the Crystallography Open Database"}, "ground_state": {"method": "r²SCAN", "program": "our DFT code", "energy_above_hull_meV_per_atom": 0, "magnetic_order": "none"}, "notes_on_the_results": {"notes": ["The remaining notes are on the crystal's structure and ground state.", "Learned potentials relaxed some other structures of this formula and put them higher, and DFT didn't calculate them, so one may still be lower."]}, "run_times": {"this_property": ["Our DFT code, r²SCAN DFPT permittivity and Born charges with their ground state (20 atoms, 36 k-points, further k-points of its own for the field's response): 13 s on 16 vCPUs (AMD EPYC).", "pydefect, image-charge correction: 2 s on 4 vCPUs (AMD EPYC).", "Its runs, timed or not, include those on its reference."]}}